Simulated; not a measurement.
{"reaction": "BMe(NMe2)2 → B(NMe2)2 + Me", "what": "Loss of Me from bis(dimethylamino)(methyl)borane as a radical, in the gas", "ligands": {"Me": "methyl", "NMe2": "dimethylamido"}, "about": "Each species is calculated as one uncharged molecule in vacuum, in its lowest form found, whatever its form in a real solid, liquid or vapour. Molecules are chosen to fill series, and some have never been made.", "series": ["Loss of Me from MMe(NMe2)2 as a radical, in the gas", "Loss of X from B(NMe2)2X as a radical, in the gas", "Loss of Me from BMeZ2 as a radical, in the gas", "Loss of Me from BMeₙ(NMe2)₃₋ₙ as a radical, in the gas"], "method": {"program": "The DFT code, in Gaussian basis sets, with all electrons and scalar relativity (X2C).", "structures": "Shapes, conformers and spins were searched with the learned potential OrbMol-v2. The lowest few of each spin were then relaxed in PBE0-D3(BJ), which also gave the harmonic vibrations. That used x2c-TZVPPall on C and H, and the energies' basis on other atoms.", "energies": "Single points on those structures, each with a search for lower electronic states, in x2c-TZVPPall (quadruple zeta from K on) with added diffuse functions, and with no counterpoise correction. Open shells are unrestricted, and so is a singlet where that lowers it. Each species has the spin that is lowest in ωB97M-V, which is the main method. ωB97M(2) is a double hybrid.", "CCSD(T)": "On restricted Hartree–Fock orbitals, in x2c-TZVPPall, plus MP2's change on going to x2c-QZVPPall with added diffuse functions. Hf to Hg instead have cc-pwCVTZ-PP and cc-pwCVQZ-PP, with core potentials. The valence is correlated, with any shells just under it, and the rest is frozen. It isn't extrapolated to a complete basis.", "thermal_terms": "An ideal gas at 1 bar, of rigid rotors with PBE0-D3(BJ)'s unscaled harmonic vibrations. The entropy of modes under about 100 cm⁻¹ is damped by Grimme's formula. Only one conformer counts, so entropies and free energies of floppy molecules are rough. All the methods share these terms, and the spin–orbit shift.", "charges_and_bond_orders": "Intrinsic charges and spin populations come from the DFT code's own form of intrinsic atomic orbitals, and bond orders are Wiberg–Mayer indices in similar orbitals.", "spin_orbit_coupling": "Only degenerate radicals' first-order lowering is counted, from their PBE0 orbitals, or for a free atom from the DFT code's built-in PBE atom."}, "check_against_measurements": "This reaction counts as unchecked, as the check had too few cases like it. On 36 measured main-group bond enthalpies (nearly all to H, halogens or alkyls, and none of them to Ga or In), ωB97M-V is off by a mean of 10 kJ/mol (3.1%), and passes the marks that were set beforehand.", "check_of_the_search": "Of 139 random reactions that were searched again, with 2.5 times the effort and other random starts, 0 of 263 species and 2 of 32 saddles came out over 4 kJ/mol lower. The largest fall in a barrier was 41 kJ/mol (13%). The reaction enthalpies moved by a mean of 0.1 kJ/mol (0.04%). That leaves out 1 whose repeat hadn't ended.", "products_less_reactants": {"enthalpy_at_298_K_kJ_per_mol": {"ωB97M-V": 429.2, "PBE0-D3(BJ)": 406.0, "r²SCAN-D4": 384.4, "ωB97M(2)": 425.1, "CCSD(T)": 416.7}, "agreement": "The 5 values agree on its sign. They span 45 kJ/mol, or 10% of ωB97M-V's.", "its_parts_kJ_per_mol": {"ωB97M-V electronic energy": 447.3, "spin–orbit shift": 0.0, "PBE0-D3(BJ) zero-point energy": -24.3, "heating to 298 K": 6.2}, "PBE0-D3(BJ)_entropy_at_298_K_J_per_mol_K": 165, "ωB97M-V_Gibbs_energy_at_1_bar_kJ_per_mol": {"298 K": 380, "500 K": 346, "700 K": 312}, "D3(BJ)_dispersion's_part_of_PBE0's_value_kJ_per_mol": 9.2}, "the_broken_bond_in_PBE0-D3(BJ)": {"ligand": "Me", "distances_Å": {"B–C": 1.588}, "bond_order": 0.98, "relaxed_force_constant_N_per_m": 347, "ligand's_intrinsic_charge_e": -0.16, "ligand's_Bader_charge_e": -0.67, "electronic_energy_to_part_the_unrelaxed_fragments_kJ_per_mol": 477, "their_relaxation_afterwards_kJ_per_mol": {"the rest": -11, "the ligand": -42}}, "ceilings_on_the_rate": {"method": "A rough ceiling, as no path was searched: the equilibrium constant, times the rate at which the two products would rejoin if every collision of hard spheres 5 Å across did so, and at most kT/h. A barrier to rejoining, a change of spin or the need to line up makes the real rate lower, perhaps by powers of ten. It's the forward rate alone, in the high-pressure limit, so a small molecule at a reactor's pressure can be far slower, and a surface far faster. The rates aren't checked against measurements, and an error of 10 kJ/mol changes one 8-fold at 300 °C. The methods share their entropies, whose error can be tenfold too, and isn't in the spread.", "200 °C": {"log10_of_the_rate_per_s": {"ωB97M-V": -28.7, "PBE0-D3(BJ)": -26.1, "r²SCAN-D4": -23.7, "ωB97M(2)": -28.2, "CCSD(T)": -27.3}, "spread_across_methods_in_powers_of_ten": 4.9, "in_ωB97M-V": {"set_by": "the products' parting", "ΔH_kJ_per_mol": 430, "log10_of_the_prefactor_of_exp(−ΔH/RT)_per_s": 18.8}}, "300 °C": {"log10_of_the_rate_per_s": {"ωB97M-V": -20.4, "PBE0-D3(BJ)": -18.3, "r²SCAN-D4": -16.3, "ωB97M(2)": -20.1, "CCSD(T)": -19.3}, "spread_across_methods_in_powers_of_ten": 4.1, "in_ωB97M-V": {"set_by": "the products' parting", "ΔH_kJ_per_mol": 430, "log10_of_the_prefactor_of_exp(−ΔH/RT)_per_s": 18.8}}, "400 °C": {"log10_of_the_rate_per_s": {"ωB97M-V": -14.6, "PBE0-D3(BJ)": -12.8, "r²SCAN-D4": -11.2, "ωB97M(2)": -14.3, "CCSD(T)": -13.7}, "spread_across_methods_in_powers_of_ten": 3.5, "in_ωB97M-V": {"set_by": "the products' parting", "ΔH_kJ_per_mol": 430, "log10_of_the_prefactor_of_exp(−ΔH/RT)_per_s": 18.7}}}, "species": [{"species": "BMe(NMe2)2", "name": "bis(dimethylamino)(methyl)borane", "formula": "C5H15BN2", "spin": "singlet", "starts_relaxed": {"by the learned potential": 32, "by DFT, until clearly higher": 1}, "in_PBE0-D3(BJ)": {"bonds_to_the_centre": [{"ligand": "Me", "count": 1, "distances_Å": {"B–C": 1.588}, "bond_order": 0.98, "relaxed_force_constant_N_per_m": 347, "ligand's_intrinsic_charge_e": -0.16}, {"ligand": "NMe2", "count": 2, "distances_Å": {"B–N": 1.428}, "bond_order": 1.19, "relaxed_force_constant_N_per_m": 536, "ligand's_intrinsic_charge_e": -0.09}], "angles_degrees": {"C–B–N": [119, 121], "N–B–N": [121]}, "centre's_charge_e": {"intrinsic": 0.34, "Bader": 2.14}, "dipole_moment_D": 0.63, "highest_filled_level_eV": -5.77, "orbital_gap_eV": 5.55, "zero_point_energy_kJ_per_mol": 545.9, "entropy_at_298_K_J_per_mol_K": 422, "strongest_harmonic_infrared_bands_[cm⁻¹,km/mol]": [[1414, 96], [1428, 163], [1558, 233], [2989, 337], [3026, 173]], "atoms_Å": "B 0.000 0.000 0.000; C -0.443 0.963 1.181; H -1.301 0.531 1.707; H 0.325 1.115 1.939; H -0.763 1.947 0.827; C -0.415 -0.543 -2.449; N -0.849 -0.123 -1.141; C -2.214 0.336 -1.151; H -0.861 -1.498 -2.760; H 0.667 -0.639 -2.486; H -0.707 0.206 -3.196; H -2.535 0.632 -0.156; H -2.891 -0.454 -1.500; H -2.347 1.195 -1.823; C 2.310 -0.411 0.952; N 1.210 -0.757 0.090; C 1.412 -2.040 -0.536; H 2.194 0.593 1.355; H 3.255 -0.433 0.396; H 2.411 -1.112 1.792; H 2.200 -2.021 -1.302; H 0.493 -2.398 -0.994; H 1.715 -2.777 0.218"}}, {"species": "B(NMe2)2", "name": "bis(dimethylamido)boron", "formula": "C4H12BN2", "spin": "doublet", "⟨S²⟩_in_ωB97M-V": 0.752, "starts_relaxed": {"by the learned potential": 32, "by DFT, until clearly higher": 1}, "in_PBE0-D3(BJ)": {"bonds_to_the_centre": [{"ligand": "NMe2", "count": 2, "distances_Å": {"B–N": 1.402}, "bond_order": 1.27, "relaxed_force_constant_N_per_m": 597, "ligand's_intrinsic_charge_e": -0.07}], "angles_degrees": {"N–B–N": [130]}, "centre's_charge_e": {"intrinsic": 0.14, "Bader": 1.55}, "centre's_intrinsic_spin_population": 0.91, "dipole_moment_D": 1.54, "highest_filled_level_eV": -4.62, "orbital_gap_eV": 4.05, "zero_point_energy_kJ_per_mol": 443.4, "entropy_at_298_K_J_per_mol_K": 392, "strongest_harmonic_infrared_bands_[cm⁻¹,km/mol]": [[1171, 118], [1442, 99], [1593, 358], [2999, 352], [3041, 149]], "atoms_Å": "B 0.000 0.000 0.000; C -2.283 0.963 0.048; N -1.232 0.177 0.646; C -1.625 -0.465 1.880; H -1.943 1.362 -0.906; H -2.570 1.802 0.693; H -3.179 0.355 -0.126; H -2.582 -0.983 1.745; H -0.886 -1.205 2.181; H -1.754 0.254 2.698; C 1.622 -0.373 1.903; N 1.231 -0.434 0.513; C 2.283 -0.893 -0.360; H 0.882 0.170 2.487; H 1.749 -1.371 2.341; H 2.579 0.152 2.002; H 1.945 -0.851 -1.394; H 2.569 -1.927 -0.130; H 3.180 -0.269 -0.259"}}, {"species": "Me", "name": "methyl radical", "formula": "CH3", "smiles": "[CH3]", "spin": "doublet", "⟨S²⟩_in_ωB97M-V": 0.753}], "run_times": ["search over shapes, conformers and spins, with the learned potential OrbMol-v2, 3 runs (4 to 23 atoms): 14 to 110 s each on 4 vCPUs (AMD EPYC).", "PBE0-D3(BJ) relaxations and vibrations, in the DFT code, 2 runs (19 to 23 atoms): 105 to 125 s each on 8 vCPUs (AMD EPYC).", "single points in four functionals, with PBE0's charges and bond orders, in the DFT code, 2 runs (19 to 23 atoms): 53 to 113 s each on 8 vCPUs (AMD EPYC).", "PBE0-D3(BJ) relaxations and vibrations, in the DFT code (4 atoms): 14 s on 4 vCPUs (Intel Xeon).", "single points in four functionals, with PBE0's charges and bond orders, in the DFT code (4 atoms): 15 s on 4 vCPUs (AMD EPYC).", "CCSD(T) in a triple-zeta basis, and MP2 in a quadruple-zeta one, in the DFT code (23 atoms): 319 s on 32 vCPUs (AMD EPYC).", "CCSD(T) in a triple-zeta basis, and MP2 in a quadruple-zeta one, in the DFT code (19 atoms): 1,073 s on 16 vCPUs (AMD EPYC).", "CCSD(T) in a triple-zeta basis, and MP2 in a quadruple-zeta one, in the DFT code (4 atoms): 4 s on 4 vCPUs (AMD EPYC).", "PBE0-D3(BJ) single points of the two unrelaxed fragments, in the DFT code (19 atoms): 10 s on 4 vCPUs (AMD EPYC)."]}